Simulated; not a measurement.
{"formula": "CdZn4Se5", "space_group": "I-4m2", "property": "surface energy and band edges", "of": {"face": "(1 0 1)", "terminations": ["Cd, with Se at 0.23 Å beneath it as cut", "Se, with Zn at 0.19 Å, Se at 0.77 Å, Zn at 0.97 Å and Se at 1.62 Å beneath it as cut"]}, "method": {"name": "r²SCAN on a slab", "program": "dft"}, "notes": ["The cut breaks 6.7 Zn–Se (2.46 Å) and 1.7 Cd–Se (2.63 Å) bonds per nm², for the two new faces together.", "The slab's two sides differ, so its energy and stress are their means, and any pair of numbers is in the order of the terminations.", "The slab is bare and stoichiometric. A learned potential (PET-OMat) chose its cut.", "The remaining notes are on the crystal's structure and ground state.", "The gap in r²SCAN is typically 20 to 30% too narrow, by our tests."], "caution": "Some of these results are doubtful; see the notes after them.", "structure": {"cell": {"a": 4.057, "c": 28.986}, "sites": [["Cd", "2a", 0, 0, 0], ["Zn", "4e", 0, 0, 0.2019], ["Zn", "4e", 0, 0, 0.3944], ["Se", "2c", 0, 0.5, 0.25], ["Se", "4f", 0, 0.5, 0.0578], ["Se", "4f", 0, 0.5, 0.6537]], "relaxed_in": "r²SCAN", "starting_structure": "a calculated one from the Materials Project", "slab": {"atoms": 50, "thickness_A": 20.1, "surface_cell": {"a": 4.06, "b": 14.77, "gamma": 97.9}}}, "values": {"mean_surface_energy_J_per_m2": null, "ionisation_energy_eV": null, "electron_affinity_eV": null}, "ground_state": {"method": "r²SCAN", "program": "dft", "energy_above_hull_meV_per_atom": 9, "magnetic_order": "none"}, "notes_on_the_results": {"notes": ["As cut, the slab has an electric field inside, from a polar cut or from charge that passes between its sides, and it wasn't relaxed. Another termination of this face needn't have one. Such a field tilts a slab's levels, and makes its energy depend on its thickness. So its figures are unreliable, and none is given as a value.", "The remaining notes are on the crystal's structure and ground state.", "Learned potentials relaxed some other structures of this formula and put them higher, and DFT didn't calculate them, so one may still be lower."], "on_the_method": {"known_error": "None applies, since it gives no value."}}, "run_times": {"this_property": ["The learned potential PET-OMat, first guess at the structure, which DFT may not use (10 atoms): 10 s on 4 vCPUs (AMD EPYC).", "The learned potential PET-OMat, screening and relaxations of candidate slabs, 4 runs (at most 128 atoms): from 30 s (1 face) to 5.5 min (14 faces) on 16 vCPUs, summing to 7.7 min.", "r²SCAN relaxation in a fixed cell, 10 runs (cell with vacuum): from 11 s (20 atoms, 9 k-points, 4 steps) to 1.9 min (90 atoms, 4 k-points, 5 steps) on 16 vCPUs (AMD EPYC), summing to 6.5 min.", "r²SCAN single point, 15 runs: from 18 s (40 atoms, 16 k-points, cell with vacuum) to 3.9 min (50 atoms, 56 k-points, cell with vacuum) on 16 vCPUs (AMD EPYC), summing to 17 min.", "r²SCAN single point, 11 runs: from 11 s (10 atoms, 48 k-points) to 72 s (60 atoms, 3 k-points, cell with vacuum) on 4 vCPUs (AMD EPYC), summing to 5.3 min.", "r²SCAN single point with band energies, 5 runs (cell with vacuum): from 61 s (40 atoms, 16 k-points, bands at 38 k-points) to 4.2 min (90 atoms, 5 k-points, bands at 15 k-points) on 16 vCPUs (AMD EPYC), summing to 11 min.", "r²SCAN single point with band energies, 2 runs (10 atoms, bands at 1 k-point): 9 s (25 k-points) and 10 s (49 k-points) on 4 vCPUs (AMD EPYC).", "HSE06 single point with band energies (10 atoms, 49 k-points, bands at 1 k-point): 34 s on 16 vCPUs (AMD EPYC).", "HSE06 single point, 4 runs (cell with vacuum): from 3.9 min (20 atoms, 9 k-points) to 79 min (60 atoms, 3 k-points) on 16 vCPUs (AMD EPYC), summing to 94 min.", "HSE06 single point (50 atoms, 3 k-points, cell with vacuum): 54 min on 32 vCPUs (AMD EPYC).", "Together these used 66 vCPU-hours.", "These runs were for 7 cuts of its faces together."]}}